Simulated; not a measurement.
{"formula": "MnS", "space_group": "Fm-3m", "property": "the gap and the moments in a hybrid functional", "method": {"name": "a hybrid functional, starting from the crystal as relaxed in r²SCAN", "program": "dft", "settings": {"hybrid": "B3LYP"}, "run_in": "B3LYP", "as_run": ["The DFT code calculated the crystal as relaxed in r²SCAN, with no atom moved and in its magnetic order, in B3LYP, which has 20% exact exchange at every range, with parameters fitted to molecules."], "in_general": "Bands and any moments are made self-consistent in the hybrid from the ground state's magnetic order, with atoms held and without spin–orbit coupling. The less a crystal screens, the more exact exchange it needs. In our tests against 125 nonmagnetic solids' measured gaps, HSE06 was mostly nearer where PBE0 gave under 5 eV, which averaged 0.5 too wide. PBE0 was nearer above. Beyond 6.5 eV both fell short. The DFT code gives the levels and the moments, and our own scripts find the band edges among them."}, "notes": ["The DFT code calculated the crystal as relaxed in r²SCAN, with no atom moved and in its magnetic order, in B3LYP, which has 20% exact exchange at every range, with parameters fitted to molecules."], "values": {"band_gap_by_B3LYP_in_eV": 2.98}, "structure": {"cell": {"a": 5.169}, "sites": [["Mn", "4a", 0, 0, 0], ["S", "4b", 0.5, 0.5, 0.5]], "relaxed_in": "r²SCAN", "starting_structure": "a measured one from the Crystallography Open Database"}, "notes_on_the_results": {"notes": ["Band gap (B3LYP): 2.98 eV, indirect. The least direct gap is 3.55 eV. That is in the zone of the magnetic cell, which is twice as large as the crystal's primitive cell and folds its bands. r²SCAN's own gap is 1.71 eV, and its least direct gap is 2.15 eV.", "Moments in B3LYP: Mn 4.35 (4.30 before) μB, with a net moment of 0.00 μB per formula unit."]}, "run_times": {"this_calculation": ["B3LYP single point with band energies (4 atoms, 108 k-points, bands at 3 k-points, spin-polarised): 23 s on 16 vCPUs (Intel Xeon)."]}}